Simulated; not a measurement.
{"formula": "Zr4O5N2", "space_group": "P1", "property": "band gap under pressure", "method": {"name": "r²SCAN, from cells of slightly less and more volume with the shape and atoms relaxed, at 0 K", "program": "dft", "known_error": "In our tests of r²SCAN on nine mostly stiff crystals without moments, the gap's dE/d ln V was on average 1.0 eV from the measured one and its dE/dP 7 meV per GPa, though a soft crystal's error per GPa can be many times that."}, "notes": ["The remaining notes are on the crystal's structure and ground state.", "The gap in r²SCAN is typically 20 to 30% too narrow, by our tests."], "caution": "Some of these results are doubtful; see the notes after them.", "values": {"gap_slope_with_pressure_meV_per_GPa": 0.9, "gap_slope_with_log_volume_eV": -0.21, "least_direct_gap_slope_with_log_volume_eV": -0.71, "hydrostatic_bulk_modulus_GPa": 225}, "structure": {"cell": {"a": 8.781, "b": 8.805, "c": 8.811, "alpha": 109.35, "beta": 109.51, "gamma": 109.26}, "sites": [["Zr", "1a", 0, 0, 0], ["Zr", "1a", 0.0034, 0.2608, 0.7735], ["Zr", "1a", 0.2106, 0.2032, 0.4728], ["Zr", "1a", 0.2158, 0.4821, 0.2612], ["Zr", "1a", 0.2394, 0.0073, 0.7695], ["Zr", "1a", 0.2589, 0.7171, 0.013], ["Zr", "1a", 0.4569, 0.9554, 0.5013], ["Zr", "1a", 0.4738, 0.1744, 0.2266], ["Zr", "1a", 0.4902, 0.4745, 0.9646], ["Zr", "1a", 0.5096, 0.7127, 0.7313], ["Zr", "1a", 0.7087, 0.4233, 0.7007], ["Zr", "1a", 0.7178, 0.2209, 0.9794], ["Zr", "1a", 0.7286, 0.9477, 0.1983], ["Zr", "1a", 0.7517, 0.709, 0.5199], ["Zr", "1a", 0.9422, 0.4323, 0.476], ["Zr", "1a", 0.973, 0.7229, 0.2742], ["O", "1a", 0.0103, 0.7147, 0.5305], ["O", "1a", 0.1932, 0.7148, 0.227], ["O", "1a", 0.2148, 0.4787, 0.5098], ["O", "1a", 0.2163, 0.9736, 0.5067], ["O", "1a", 0.2334, 0.2445, 0.7408], ["O", "1a", 0.2561, 0.2546, 0.248], ["O", "1a", 0.277, 0.4797, 0.0409], ["O", "1a", 0.434, 0.9268, 0.7343], ["O", "1a", 0.4445, 0.179, 0.4624], ["O", "1a", 0.481, 0.4522, 0.7112], ["O", "1a", 0.5142, 0.9521, 0.2761], ["O", "1a", 0.7191, 0.1865, 0.2196], ["O", "1a", 0.721, 0.7149, 0.2664], ["O", "1a", 0.7349, 0.9749, 0.9636], ["O", "1a", 0.7597, 0.5055, 0.9877], ["O", "1a", 0.7743, 0.7186, 0.7745], ["O", "1a", 0.9422, 0.1786, 0.4828], ["O", "1a", 0.9555, 0.4596, 0.2408], ["O", "1a", 0.9666, 0.9844, 0.7248], ["O", "1a", 0.9919, 0.2427, 0.0052], ["N", "1a", 0.0038, 0.4976, 0.7626], ["N", "1a", 0.2172, 0.9348, 0.9803], ["N", "1a", 0.4711, 0.7158, 0.9587], ["N", "1a", 0.4882, 0.2475, 0.0077], ["N", "1a", 0.4983, 0.7116, 0.4757], ["N", "1a", 0.6956, 0.4426, 0.4579], ["N", "1a", 0.7144, 0.1842, 0.7177], ["N", "1a", 0.9818, 0.9486, 0.2128]], "relaxed_in": "r²SCAN", "starting_structure": "a calculated one from the Alexandria database"}, "ground_state": {"method": "r²SCAN", "program": "dft", "energy_above_hull_meV_per_atom": 7, "band_gap_eV": 2.9, "magnetic_order": "none"}, "notes_on_the_results": {"notes": ["With 2% less and more volume (steps of 0.02 in ln V), and the shape and atoms relaxed, the pressure changes by +4.71 and −4.30 GPa, which is a bulk modulus of 225 GPa. Each 1% of volume changes a by 0.32%, b by 0.33% and c by 0.32%, and the angles too.", "The r²SCAN gap changes by +3 meV when squeezed and by −5 meV when stretched, so dE/d ln V is −0.21 eV and dE/dP is 0.9 meV per GPa.", "The least direct gap changes by +14 meV when squeezed and by −15 meV when stretched, so its dE/d ln V is −0.71 eV and its dE/dP is 3.2 meV per GPa.", "A slope of under 1 eV in the volume is within the method's error, so even its sign is unsure.", "The remaining notes are on the crystal's structure and ground state.", "Another structure of this formula, one from the Materials Project in space group I4cm, lies 6 meV per atom below the crystal."]}, "run_times": {"this_property": ["r²SCAN relaxation in a fixed cell, 9 runs (44 atoms, 96 k-points): from 61 s (1 step) to 2.8 min (5 steps) on 16 vCPUs (AMD EPYC), summing to 20 min.", "r²SCAN single point with band energies, 3 runs (44 atoms, 3×3×3 k-mesh, bands at 53 k-points): 32 to 43 s each on 16 vCPUs (AMD EPYC), summing to 1.8 min.", "Together these used 5.8 vCPU-hours."]}}